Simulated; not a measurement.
{"formula": "Cs2MgU2Te6", "space_group": "C2/m", "property": "plasma frequency and Fermi velocity", "method": {"name": "r²SCAN+rVV10", "program": "The DFT code and BoltzTraP2 26.3.1", "known_error": "In our tests on 28 metals, its plasma frequencies missed the measured ones by 13% in the median and were mostly too high, most of all in the magnets Fe and FeSn, at 1.7 and 2.6 times the measured."}, "notes": ["BoltzTraP2 interpolated the bands from 355 irreducible k-points. The sums over the Fermi surface are at 300 K, without spin–orbit coupling. The plasma frequency is Drude's, unscreened. All electrons are taken to have one mean free path λ, which isn't calculated. Correlations that make electrons heavier are left out.", "In reality an actinide's 5f bands are much changed by spin–orbit coupling and by correlation, which are left out, so these figures are only a rough guide wherever those bands reach the Fermi level.", "These are the figures of the magnetic order that is given, and can change much with that order.", "The remaining notes are on the crystal's structure and ground state.", "A partly filled 5f shell has several states in r²SCAN, and a calculation can end in one that is up to 0.1 eV per atom above the lowest, with another gap and another ranking of the magnetic orders. In our tests, r²SCAN's volumes for metals with moments on uranium ran from 4% too small to 7% too large.", "DFT can miss strong correlation in the 5f bands of uranium, so the real states at the Fermi level may be quite different.", "r²SCAN+rVV10 can give a metal moments that are too large, or that the real one lacks, and can choose the wrong order."], "caution": "Some of these results are doubtful; see the notes after them.", "values": {"plasma_frequency_eV": 0.23, "rms_fermi_velocity_1e5_m_per_s": 0.92, "resistivity_times_mean_free_path_1e-16_ohm_m2": 964, "lowest_plasma_frequency_eV": 0.03, "highest_plasma_frequency_eV": 0.31, "resistivity_times_mean_free_path_along_best_axis_1e-16_ohm_m2": 538, "resistivity_times_mean_free_path_along_worst_axis_1e-16_ohm_m2": null, "spin_polarisation_of_current_percent": 100}, "structure": {"cell": {"a": 7.599, "b": 13.115, "c": 9.424, "beta": 105.6}, "sites": [["Cs", "4g", 0, 0.1681, 0], ["Mg", "2c", 0, 0, 0.5], ["U", "4h", 0, 0.3324, 0.5], ["Te", "4i", 0.2728, 0, 0.3094], ["Te", "8j", 0.2296, 0.1632, 0.688]], "relaxed_in": "r²SCAN+rVV10", "starting_structure": "a calculated one from the Alexandria database"}, "ground_state": {"method": "r²SCAN+rVV10", "program": "dft", "energy_above_hull_meV_per_atom": 47, "magnetic_order": "ferromagnetic", "kind_of_order_is_decided_in_this_method": false}, "notes_on_the_results": {"notes": ["The plasma frequency is 0.31 eV along b, 0.24 along a and 0.03 normal to the ab plane, with a root mean square of 0.23.", "The resistivity times λ is 538 × 10⁻¹⁶ Ω m² along b, 830 along a and 20000 normal to the ab plane, with a harmonic mean of 964. A product of over 999 isn't given as a value, since it is only rough, and the k-mesh's noise can make it far too low.", "The mean plasma frequency is 0.23 eV for the majority spin and 0.00 eV for the minority spin, which add in squares. In these sums the two spins have 0.10 and 0.00 states per eV and atom. With one relaxation time, the current's spin polarisation is 100%, in favour of the majority spin.", "A plasma frequency under 0.2 eV may be mostly the k-mesh's noise.", "In this method it has few carriers, whose number rests on a slight overlap of the bands, so these figures are only rough.", "The remaining notes are on the crystal's structure and ground state.", "The ground state's moments on uranium are the spins alone, without the orbital moments that spin–orbit coupling brings. The real moments on uranium, and their order, may be quite different, and in many such metals they vanish.", "The magnetic order is undecided, since the states that were compared may fill their orbitals differently.", "The gap depends on the magnetic order: on the k-points of the final runs in r²SCAN+rVV10, an order with opposed spins at +5.3 meV per U has a gap of about 0.4 eV, where the given order has none.", "The ground state's bands, in r²SCAN+rVV10, touch or overlap only slightly, and that functional can close a real gap.", "Spin–orbit coupling takes the ground state's density of states at the Fermi level from 0.16 to 0.21 per eV per atom."]}, "run_times": {"this_property": ["r²SCAN+rVV10 single point with band energies, 5 runs (11 atoms, 192 k-points, spin-polarised): from 3.9 min (bands at 144 k-points) to 8.3 min (bands at 320 k-points) on 16 vCPUs (Intel Xeon), summing to 31 min.", "BoltzTraP2, band interpolation and Boltzmann transport, 3 runs (11 atoms, 4 bands): from 2 s (55 irreducible k-points) to 2 s (355 irreducible k-points) on 4 vCPUs (Intel Xeon), summing to 6 s.", "Together these used 8.2 vCPU-hours."]}}